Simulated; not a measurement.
{"formula": "SrZnOS", "space_group": "Cmc2_1", "property": "second-order optical susceptibility", "method": {"name": "r²SCAN perturbation theory to third order, for the electrons at low frequency with the ions held", "program": "The DFT code, with our own scripts for the figures over directions", "known_error": "In our tests on 17 crystals with gaps over 1.5 eV in r²SCAN, a main entry was typically 15% from the one measured with infrared light and at worst 3 times it, in NaNO₂, and small entries were far rougher."}, "notes": ["The response has local fields but no excitons, and keeps r²SCAN's own gap, which is about 3.1 eV on its k-mesh, though a mesh can miss the band edges.", "d is half of χ⁽²⁾, in Voigt's notation with x, y and z along a, b and c. Symmetry, and Kleinman's at low frequency, gives the entries that aren't listed, and all change sign in the inverted crystal.", "A powder's d is Kurtz and Perry's root mean square over orientations, which ignores phase matching. The largest d is a size, without its sign.", "Miller's ratio is the powder's d over the cube of the mean linear susceptibility.", "r²SCAN can make the gap of an oxide of Zn far too narrow and the electrons' response too large, as in our tests it made ZnO's d₃₃ three times what Zu et al. (arXiv:2304.14532) measured.", "The remaining notes are on the crystal's structure and ground state.", "The gap in r²SCAN is typically 20 to 30% too narrow, by our tests."], "values": {"powder_d_pm_per_V": 1.0, "largest_d_with_pump_and_harmonic_polarised_alike_pm_per_V": 2.24, "light_polarised_for_that_d": "along c", "d_pm_per_V": {"d33": 2.24, "d31": -0.94, "d32": -0.29}, "refractive_indices_for_light_polarised": {"along a": 2.161, "along b": 2.013, "along c": 2.0}, "miller_ratio_pm_per_V": 0.029}, "structure": {"cell": {"a": 3.917, "b": 13.339, "c": 5.969}, "sites": [["Sr", "4a", 0, 0.1511, 0], ["Zn", "4a", 0, 0.4325, 0.076], ["O", "4a", 0, 0.4454, 0.4052], ["S", "4a", 0, 0.1664, 0.4978]], "relaxed_in": "r²SCAN", "starting_structure": "a calculated one from the Open Quantum Materials Database"}, "ground_state": {"method": "r²SCAN", "program": "dft", "energy_above_hull_meV_per_atom": 9, "magnetic_order": "none"}, "notes_on_the_results": {"notes": ["The remaining notes are on the crystal's structure and ground state.", "The crystal lies 9 meV per atom above another structure of this formula, one from OQMD in space group P6_3mc."]}, "run_times": {"this_property": ["r²SCAN DFPT Raman tensors and χ⁽²⁾ with their ground state (8 atoms, 48 k-points, 700-point k-mesh for the density and further k-points of its own for the field's response): 1.7 min on 16 vCPUs (AMD EPYC)."]}}